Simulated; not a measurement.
{"series": "Capture at the (0/-1) level of Te_Si in silicon, alone and with a neighbouring defect", "what_changes": "the neighbour", "about": "These values are gathered from the members' own records, and the series may have further members that aren't given here. A pair of members is compared in the methods that have both. The methods disagree on it if two put it in opposite orders, each by more than any stated margin, and it's otherwise too close to tell if one is within that margin. Signs are counted likewise. A percentage is null where the mean size is within the margin. Agreement between methods doesn't show that they're right.", "quantities": [{"quantity": "the level above the valence band, in eV", "methods_and_checks": ["DFT, in supercells of 120 to 224 sites, with the screened hybrid HSE06, r²SCAN with 1/ε∞ of exact exchange (DD-r²SCAN), the middle-range hybrid HISS and plain r²SCAN. Each has its own band edges and its own curves, along the line between the two charges' minima. A small v is a vacancy. HSE06's levels passed their lab check, missing 55 measured ones, mostly in Si, Ge and GaN, by 0.13 eV on average (10% of the gap), while HISS's and r²SCAN's failed it. HSE06's differences within a host missed by 0.14 eV, nearly their own mean size, its only three in oxides were about 0.4 eV too shallow, and no gate oxide or silicon nitride was checked."], "members": [{"member": "Te_Si–v_Si", "note": "Its own record has further notes.", "HSE06": 0.94, "DD-r²SCAN": 0.96, "HISS": 1.27, "r²SCAN": 0.71}, {"member": "Au_Si–Te_Si", "note": "Its own record has further notes.", "HSE06": 0.92, "DD-r²SCAN": 0.92, "r²SCAN": 0.71}]}, {"quantity": "the mean of the two charges' relaxation energies, in eV", "methods_and_checks": ["DFT, in supercells of 120 to 224 sites, with the screened hybrid HSE06, r²SCAN with 1/ε∞ of exact exchange (DD-r²SCAN), the middle-range hybrid HISS and plain r²SCAN. Each has its own band edges and its own curves, along the line between the two charges' minima. A small v is a vacancy. These missed their lab check: 20 in HSE06, mostly in GaN, were too large by 0.17 eV on average (53% of their mean), as an offset and not a factor, though changes within a host were good to 28%."], "members": [{"member": "Te_Si–v_Si", "note": "Its own record has further notes.", "HSE06": 0.18, "DD-r²SCAN": 0.18, "HISS": 0.19, "r²SCAN": 0.15}, {"member": "Au_Si–Te_Si", "note": "Its own record has further notes. r²SCAN's rests on an extended curve.", "HSE06": 0.14, "DD-r²SCAN": 0.14, "HISS": 0.16, "r²SCAN": 0.12}], "agreement": {"margin": 0.03, "all methods": {"on_each_member's_sign": {"agree": 2, "disagree": 0}, "on_each_pair's_order": {"agree": 0, "disagree": 0, "too_close_to_tell": 1}}, "DD-r²SCAN against HSE06": {"on_each_member's_sign": {"agree": 2, "disagree": 0}, "on_each_pair's_order": {"agree": 1, "disagree": 0}, "mean_difference": 0.0, "mean_absolute_difference_as_percent_of_the_mean_size": 0.0, "mean_absolute_difference_in_changes_between_members_as_percent_of_their_mean_size": 0.0}, "HISS against HSE06": {"on_each_member's_sign": {"agree": 2, "disagree": 0}, "on_each_pair's_order": {"agree": 0, "disagree": 0, "too_close_to_tell": 1}, "mean_difference": 0.015, "mean_absolute_difference_as_percent_of_the_mean_size": 9.4, "mean_absolute_difference_in_changes_between_members_as_percent_of_their_mean_size": 25.0}, "r²SCAN against HSE06": {"on_each_member's_sign": {"agree": 2, "disagree": 0}, "on_each_pair's_order": {"agree": 0, "disagree": 0, "too_close_to_tell": 1}, "mean_difference": -0.025, "mean_absolute_difference_as_percent_of_the_mean_size": 15.6, "mean_absolute_difference_in_changes_between_members_as_percent_of_their_mean_size": 25.0}}}, {"quantity": "the classical barrier to capturing an electron, in eV, where the level is in the gap and the curves give one under 2.5", "methods_and_checks": ["DFT, in supercells of 120 to 224 sites, with the screened hybrid HSE06, r²SCAN with 1/ε∞ of exact exchange (DD-r²SCAN), the middle-range hybrid HISS and plain r²SCAN. Each has its own band edges and its own curves, along the line between the two charges' minima. A small v is a vacancy. These missed their lab check: half of 16 in HSE06 were 0.12 to 2.3 eV where the measured activation energy is under 0.09, so a high one doesn't show that the real capture is slow."], "members": [{"member": "Te_Si–v_Si", "note": "Its own record has further notes. HSE06's and DD-r²SCAN's rest on an extended curve.", "HSE06": 0.0, "DD-r²SCAN": 0.0, "HISS": 0.0, "r²SCAN": 0.01}, {"member": "Au_Si–Te_Si", "note": "Its own record has further notes. DD-r²SCAN's rests on an extended curve.", "HSE06": 0.02, "DD-r²SCAN": 0.02, "HISS": 0.05, "r²SCAN": 0.01}], "agreement": {"margin": 0.03, "all methods": {"on_each_member's_sign": {"agree": 0, "disagree": 0, "too_close_to_tell": 2}, "on_each_pair's_order": {"agree": 0, "disagree": 0, "too_close_to_tell": 1}}, "DD-r²SCAN against HSE06": {"on_each_member's_sign": {"agree": 0, "disagree": 0, "too_close_to_tell": 2}, "on_each_pair's_order": {"agree": 0, "disagree": 0, "too_close_to_tell": 1}, "mean_difference": 0.0, "mean_absolute_difference_as_percent_of_the_mean_size": null, "mean_absolute_difference_in_changes_between_members_as_percent_of_their_mean_size": null}, "HISS against HSE06": {"on_each_member's_sign": {"agree": 0, "disagree": 0, "too_close_to_tell": 2}, "on_each_pair's_order": {"agree": 0, "disagree": 0, "too_close_to_tell": 1}, "mean_difference": 0.015, "mean_absolute_difference_as_percent_of_the_mean_size": null, "mean_absolute_difference_in_changes_between_members_as_percent_of_their_mean_size": null}, "r²SCAN against HSE06": {"on_each_member's_sign": {"agree": 0, "disagree": 0, "too_close_to_tell": 2}, "on_each_pair's_order": {"agree": 0, "disagree": 0, "too_close_to_tell": 1}, "mean_difference": 0.0, "mean_absolute_difference_as_percent_of_the_mean_size": null, "mean_absolute_difference_in_changes_between_members_as_percent_of_their_mean_size": null}}}, {"quantity": "the classical barrier to capturing a hole, in eV, where the level is in the gap and the curves give one under 2.5", "methods_and_checks": ["DFT, in supercells of 120 to 224 sites, with the screened hybrid HSE06, r²SCAN with 1/ε∞ of exact exchange (DD-r²SCAN), the middle-range hybrid HISS and plain r²SCAN. Each has its own band edges and its own curves, along the line between the two charges' minima. A small v is a vacancy. These missed their lab check: half of 16 in HSE06 were 0.12 to 2.3 eV where the measured activation energy is under 0.09, so a high one doesn't show that the real capture is slow."], "members": [{"member": "Te_Si–v_Si", "note": "Its own record has further notes. HSE06's and DD-r²SCAN's rest on an extended curve."}, {"member": "Au_Si–Te_Si", "note": "Its own record has further notes. HSE06's, DD-r²SCAN's, HISS's and r²SCAN's rest on an extended curve."}]}]}